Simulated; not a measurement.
{"formula": "CaCdCoF6", "space_group": "P-31c", "property": "effective masses", "method": {"name": "r²SCAN+U without spin–orbit coupling or phonons, as the bare bands' conductivity masses, averaged over each edge's carriers at 300 K", "program": "The DFT code and BoltzTraP2 26.3.1"}, "notes": ["A carrier's mass is the harmonic mean over directions.", "The distance to the next band is the least at one k-point, among the states within 0.1 eV of the edge.", "The moments are held in their order, which a real crystal may have lost at 300 K. Another order, even of nearly the same energy, can halve or double a heavy mass.", "Values are capped at 50 mₑ. A heavier mass is only rough, and the interpolation's noise can make it far too light.", "These masses can depend strongly on the U, and with the same U two codes differed by a quarter in one of our tests. Real carriers in such a crystal may hop as small polarons, which are left out.", "The remaining notes are on the crystal's structure and ground state.", "In our tests on five chlorides and bromides, the gap in r²SCAN with a U was up to 1.5 eV too narrow. We have tested no fluoride, whose gap may be several eV too narrow.", "r²SCAN+U can choose the wrong magnetic order, or give one to a crystal that really has none."], "caution": "Some of these results are doubtful; see the notes after them.", "values": {"electron_mass_mₑ": 0.56, "electron_masses_by_direction_mₑ": {"in the ab plane": 0.55, "along c": 0.56}, "electron_density_of_states_mass_mₑ": 0.55, "effective_density_of_conduction_states_at_300_K_per_cm3": 1e+19, "conduction_bottom_at": "Γ", "distance_to_the_next_conduction_band_of_its_spin_eV": 0.52, "hole_mass_mₑ": "over 50", "hole_masses_by_direction_mₑ": {"in the ab plane": "over 50", "along c": "over 50"}, "hole_density_of_states_mass_mₑ": 42, "effective_density_of_valence_states_at_300_K_per_cm3": 6.8e+21, "valence_top_at": "M", "distance_to_the_next_valence_band_of_its_spin_eV": 0.0}, "structure": {"cell": {"a": 5.599, "c": 9.16}, "sites": [["Ca", "2c", "1/3", "2/3", 0.25], ["Cd", "2b", 0, 0, 0], ["Co", "2d", "2/3", "1/3", 0.25], ["F", "12i", 0.0274, 0.3528, 0.6312]], "relaxed_in": "r²SCAN+U (U = 2.3 eV on Co)", "starting_structure": "a calculated one from the Alexandria database"}, "ground_state": {"method": "r²SCAN+U", "program": "dft", "energy_above_hull_meV_per_atom": 71, "magnetic_order": "antiferromagnetic", "kind_of_order_is_decided_in_this_method": false}, "notes_on_the_results": {"notes": ["Holes, whose edge lies at M: 110 mₑ in the ab plane and 2000 along c, with a harmonic mean of 150. Their density-of-states mass, with all bands and valleys, is 41.7 mₑ. At the edge's own wavevector, the next band of its spin lies 0.09 eV lower. Among the states within 0.1 eV of the edge, that vertical distance falls to zero.", "The remaining notes are on the crystal's structure and ground state.", "The magnetic order is undecided, since the lowest states are too close to rank with confidence.", "The gap depends on the order: in r²SCAN+U and on the same k-points, another state, with a net moment of 3.0 μB per formula unit, has a gap that is 0.08 eV narrower."], "on_the_method": {"known_error": "We have no test on magnets or on bands as narrow as its holes', whose masses depend strongly on the functional and the U, and whose real carriers often hop as small polarons."}}, "run_times": {"this_property": ["r²SCAN+U single point with band energies, 5 runs (18 atoms, 196 k-points, spin-polarised): from 18 s (bands at 40 k-points) to 2.0 min (bands at 320 k-points) on 16 vCPUs, summing to 3.9 min.", "BoltzTraP2, band interpolation and Boltzmann transport (18 atoms, 6 bands, 106 irreducible k-points): 7 s on 4 vCPUs (Intel Xeon).", "Together these used 63 vCPU-minutes."]}}